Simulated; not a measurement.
{"formula": "Sr3In4Ge4", "space_group": "Immm", "property": "optical response and colour of a metal", "method": {"name": "r²SCAN", "program": "dft", "known_error": "In our tests on 21 metals, its reflectance near 633 nm missed the measured one by 4 percentage points in the median, but by 19 to 28 in copper, TiN and AuAl₂, and in an earlier test by 38 in VN."}, "notes": ["The spectrum is that of independent particles, without local fields or spin–orbit coupling. The free electrons' damping isn't calculated, but taken as 0.1 eV. The transitions between bands are smeared by 0.1 eV, and their lifetimes, which would smooth peaks and dips, are left out.", "A reflectance is a flat surface's at normal incidence, and the colour is that of its mirror reflection in daylight. They and ε are means over polarisations. The film is free-standing and has that mean ε, and the sunlight is AM1.5G. The sphere is far smaller than the wavelength, and a value for a range is a mean over photon energy. The dip is the lowest clear local minimum from 390 to 750 nm, and its place is only rough.", "The lowest plasmon is taken as the first energy at which ε₁ rises through zero with an ε₂ under 2, or under 5 if that zero is sharp. The strongest peak of energy loss can lie far higher. Over 8 eV ε₁ often grazes zero, so the plasmon can be many eV wide, and another zero could have counted. Its energy hasn't been tested against measurement."], "structure": {"cell": {"a": 4.913, "b": 7.814, "c": 15.393}, "sites": [["Sr", "2a", 0, 0, 0], ["Sr", "4j", 0.5, 0, 0.38], ["In", "8l", 0, 0.2989, 0.3281], ["Ge", "4h", 0, 0.1715, 0.5], ["Ge", "4i", 0, 0, 0.2146]], "relaxed_in": "r²SCAN", "starting_structure": "a calculated one from the Alexandria database"}, "values": {"unscreened_plasma_energy_of_free_electrons_eV": 3.48, "least_unscreened_plasma_energy_over_polarisations_eV": 2.67, "polarisation_of_plasmon_and_onset": "along b", "lowest_plasmon_eV": 11.84, "interband_onset_eV": null, "reflectance_percent": {"450 nm": 58, "550 nm": 59, "633 nm": 59, "650 nm": 59}, "permittivity_at_633_nm": {"ε1": -2.8, "ε2": 24}, "dip_in_reflectance": {"wavelength_nm": 480, "reflectance_percent": 56}, "interband_ε2": {"0.5 eV": 44, "0.75 eV": 43, "1 eV": 39, "1.25 eV": 38, "1.5 eV": 34, "2 eV": 24, "3 eV": 17, "5 eV": 4.2}, "plasmonic_quality_−ε1/ε2_at_633_nm": 0.12, "colour_CIELAB": {"L*": 81, "a*": 0, "b*": 1, "C*": 1}, "sunlight_absorbed_by_an_opaque_piece_percent": 39, "daylight_through_a_10_nm_film_percent": 19, "width_of_hyperbolic_range_eV": 0.0, "absorption_of_a_small_sphere_in_water_um2_per_um3": {"400 to 700 nm": 13, "700 to 1350 nm": 4.0}, "mean_interband_ε2_from_800_to_2500_nm": 39}, "ground_state": {"method": "r²SCAN", "program": "dft", "energy_above_hull_meV_per_atom": 101, "magnetic_order": "none"}, "notes_on_the_results": {"notes": ["The free electrons' plasma energy is 3.48 eV (3.6 along a, 4.0 along b and 2.7 along c). The plasmon is given for light polarised along b, where the crystal conducts best. That polarisation's ε₁ first rises through zero at 0.58 eV, but with an ε₂ of 52 that is too damped to count as a plasmon. The lowest zero that is sharp, or has little loss, is the plasmon at 11.84 eV.", "For light polarised along b, the ε₂ of the transitions between bands is already over 1 at 0.3 eV, the lowest energy that is looked at, so no onset is given. A clear window, in which it stays under 1 just above the plasmon, is looked for only where the plasmon lies under 5 eV.", "At 633 nm, by axis, ε is −3.5 + 19i along a, −5.6 + 28i along b and 0.75 + 26i along c. Depending on the polarisation, it reflects 57% along a, 63% along b and 57% along c, a contrast of 6 points.", "The absorption of a small sphere of it in water has no strong, clear peak between 0.5 and 5 eV, but rises to 116 μm² per μm³ by 5 eV. The sphere's plasmon needs ε₁ near −3.5 and a small ε₂.", "From 1.30 eV to 2.02 eV, ε₁ is negative for one polarisation and positive for another, and that is the widest of several such stretches. But to count as hyperbolic it has to be larger in size than ε₂ in both, and no such range is 0.05 eV wide. Within that stretch it comes nearest at 1.62 eV, where ε is −9.3 + 29i along a, −11 + 37i along b and 9.8 + 31i along c."]}, "run_times": {"this_property": ["r²SCAN single point with independent-particle optics (11 atoms, 192 k-points, 96-point k-mesh for the optics, 166 bands, k·p interpolation between the k-points): 75 s on 4 vCPUs (AMD EPYC)."]}}